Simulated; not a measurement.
{"formula": "Pd5Te2", "space_group": "C2/m", "property": "Bader charges", "method": {"name": "r²SCAN, with Bader's analysis of the density", "program": "our DFT code", "known_error": "In our tests on over 100 crystals, our DFT code's and VASP's mean charges of an element differed by 0.01 e in the median, and by about 0.3 e at most, in perchlorates, where our DFT code's match a calculation with all the electrons."}, "notes": ["A Bader charge is not an oxidation state: in a salt it's usually smaller, and in an alloy it also counts how the atoms share the space.", "Our own script averages the atoms' charges, and gives any maximum of the density on a bond between two like atoms of a non-metal or metalloid to those atoms.", "Electrons between the atoms, as in an electride, count as an atom's unless the density has a maximum there.", "The values leave out spin–orbit coupling."], "structure": {"cell": {"a": 14.025, "b": 5.945, "c": 6.563, "beta": 116.35}, "sites": [["Pd", "4g", 0, 0.2493, 0], ["Pd", "4i", 0.1204, 0, 0.8248], ["Pd", "4i", 0.4114, 0, 0.5779], ["Pd", "8j", 0.2287, 0.2516, 0.2581], ["Te", "4i", 0.1096, 0, 0.3968], ["Te", "4i", 0.3733, 0, 0.1381]], "relaxed_in": "r²SCAN", "starting_structure": "a calculated one from the Open Quantum Materials Database"}, "values": {"mean_charges_e": {"Pd": -0.11, "Te": 0.28}, "mean_basin_volumes_Å3": {"Pd": 16.4, "Te": 20.2}}, "ground_state": {"method": "r²SCAN", "program": "our DFT code", "energy_above_hull_meV_per_atom": 32, "magnetic_order": "none"}, "run_times": {"this_property": ["Our DFT code, r²SCAN single point with Bader charges (14 atoms, 384 k-points): 28 s on 16 vCPUs (AMD EPYC)."]}}